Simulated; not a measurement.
{"formula": "CuFe2O4", "space_group": "Imma", "property": "relaxed structure and ground state", "method": {"name": "r²SCAN", "program": "dft", "in_general": "The crystal is relaxed with density functional theory in a plane-wave PAW code, using r²SCAN, a meta-GGA functional, with spin. DFT starts from a learned potential's guess (PET-MAD or PET-OMat) where that lies near the starting structure, and from the starting structure too where the guess goes far. A few collinear magnetic orders are tried wherever a moment survives, and the relaxation keeps the starting symmetry unless such an order lowers it. All this is at 0 K, for perfectly ordered crystals, without zero-point energy, spin–orbit coupling, a Hubbard U or long-range dispersion forces.", "caveats": ["r²SCAN binds monovalent Cu in oxides too weakly against divalent Cu and the metal, by about 0.1 eV for each Cu atom in our test against measurement. So it makes Cu₂O unstable against CuO and Cu, though the real one is stable.", "CuFe₂O₄ is a mostly inverse spinel, cubic when quenched and tetragonal when cooled slowly, with Cu and Fe mixed on the octahedral sites. This is an ordered model of the wholly inverse one, in Imma."]}, "notes": ["r²SCAN binds monovalent Cu in oxides too weakly against divalent Cu and the metal, by about 0.1 eV for each Cu atom in our test against measurement. So it makes Cu₂O unstable against CuO and Cu, though the real one is stable."], "structure": {"cell": {"a": 5.771, "b": 5.744, "c": 8.838}, "sites": [["Cu", "4a", 0, 0, 0], ["Fe", "4c", 0.25, 0.25, 0.25], ["Fe", "4e", 0, 0.25, 0.6109], ["O", "8h", 0, 0.0136, 0.2669], ["O", "8i", 0.2321, 0.25, 0.0141]], "relaxed_in": "r²SCAN", "starting_structure": "a guess, made by putting its elements into the structure of NiFe2O4 from the Materials Project", "before_relaxation": {"space_group": "Imma", "cell": {"a": 5.936, "b": 5.939, "c": 8.341}, "sites": [["Cu", "4a", 0, 0, 0], ["Fe", "4c", 0.25, 0.25, 0.25], ["Fe", "4e", 0, 0.25, 0.6225], ["O", "8h", 0, 0.0135, 0.2477], ["O", "8i", 0.2404, 0.25, 0.0084]]}}, "values": {"volume_Å3_per_atom": 10.46, "density_g_per_cm3": 5.42, "formation_energy_eV_per_atom": -1.398, "cohesive_energy_eV_per_atom": 4.91, "band_gap_eV": 0.57, "least_direct_gap_eV": 0.62, "magnetic_order": "ferrimagnetic", "net_spin_moment_μB_per_formula_unit": 1.0, "largest_atomic_spin_moment_μB": 3.79}, "notes_on_the_results": {"notes": ["Relaxed CuFe₂O₄: space group Imma, 14 atoms in the primitive cell, 10.46 Å³ per atom, 5.42 g/cm³", "Neighbours: Cu has 6 O (4 at 1.97 and 2 at 2.36 Å) [CuO₆ octahedron, uneven bonds, angles 85 to 95°]. Fe1 has 6 O (4 at 1.99 and 2 at 2.09 Å) [FeO₆ octahedron, angles 86 to 94°]. Fe2 has 4 O (2 at 1.86 and 2 at 1.90 Å) [FeO₄ tetrahedron]. O1 has 3 Fe (1 at 1.86 and 2 at 1.99 Å) and 1 Cu at 2.36 Å. O2 has 2 Fe at 1.90 and 2.09 Å and 2 Cu at 1.97 Å. The shortest Cu–Cu distance is 2.87 Å, Fe–Fe 2.89 Å and Cu–Fe 3.00 Å.", "Formation energy: −1.398 eV per atom, from fcc Cu (space group Fm-3m), ferromagnetic bcc Fe (space group Im-3m) and O₂ molecules.", "Magnetism: ferrimagnetic, with a net moment of 1.00 μB per formula unit (μ₀M = 0.159 T). Spins are parallel out to 3.00 Å, and opposed in all of the Cu–Fe2 pairs at 3.37 Å and in all of the Fe1–Fe2 pairs at 3.44 Å. The moments within atomic spheres, whose radii are about 0.4 of each atom's shortest bond and so grow with it, are Cu 0.61, Fe1 3.79, Fe2 −3.53, O1 0.06, O2 0.09 μB.", "This is the lowest state found from 29 collinear starts. On the structure relaxed from parallel spins, rougher runs with fewer k-points give the states these energies in meV per Cu or Fe atom, by the share of pairs that are opposed: this order (none of Fe1–Fe1 at 2.93 Å, none of Fe2–Fe2 at 3.45 Å, all of Fe1–Fe2 at 3.47 Å and none of Fe2–Fe2 at 3.87 Å), −197; none of Fe1–Fe1 at 2.93 Å, all of Fe2–Fe2 at 3.45 Å, 2/3 of Fe1–Fe2 at 3.47 Å and none of Fe2–Fe2 at 3.87 Å, −134; none of Fe1–Fe1 at 2.93 Å, half of Fe2–Fe2 at 3.45 Å, 2/3 of Fe1–Fe2 at 3.47 Å and all of Fe2–Fe2 at 3.87 Å, −125; all of Fe1–Fe1 at 2.93 Å, none of Fe2–Fe2 at 3.45 Å, half of Fe1–Fe2 at 3.47 Å and all of Fe2–Fe2 at 3.87 Å, −118; parallel on Fe1 and Fe2 with Cu opposed, 0. With each relaxed and with the full k-points, this state lies 213 meV per Cu or Fe atom below the state whose large Fe spins are parallel. The list leaves out further states, from −170 up.", "Band gap (r²SCAN): 0.57 eV, indirect, from a point near k = (0.39, 0, 0) to Γ. Both edges belong to the minority spin. The least direct gap within one spin is 0.62 eV, at Γ. Here k is in the reciprocal axes of the conventional cell."]}, "run_times": {"this_calculation": ["The learned potential PET-OMat, first guess at the structure, which DFT may not use (14 atoms): 7 s on 4 vCPUs (AMD EPYC).", "r²SCAN single point, 21 runs: from 4 s (14 atoms, 72 k-points, light settings) to 54 s (14 atoms, 72 k-points, spin-polarised, light settings) on 4 vCPUs, summing to 5.5 min.", "r²SCAN single point, 13 runs (spin-polarised): from 7 s (28 atoms, 64 k-points, light settings) to 34 s (28 atoms, 54 k-points, light settings) on 16 vCPUs, summing to 3.1 min.", "r²SCAN relaxation (14 atoms, 5×5×5 k-mesh, spin-polarised, 7 steps): 47 s on 16 vCPUs (AMD EPYC).", "r²SCAN single point (14 atoms, 72 k-points, spin-polarised, light settings): 10 s on 4 vCPUs (AMD EPYC).", "r²SCAN relaxation (14 atoms, 5×5×5 k-mesh, spin-polarised, 6 steps): 10 s on 16 vCPUs (Intel Xeon).", "r²SCAN single point with band energies, 2 runs (14 atoms, 245 k-points, spin-polarised): 11 s (bands at 19 k-points) and 23 s (bands at 143 k-points) on 16 vCPUs (Intel Xeon).", "Together these used 97 vCPU-minutes."]}}